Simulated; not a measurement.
{"formula": "La3Zn8Al3", "space_group": "Immm", "property": "optical response and colour of a metal", "method": {"name": "r²SCAN", "program": "dft", "known_error": "In our tests on 21 metals, its reflectance near 633 nm missed the measured one by 4 percentage points in the median, but by 19 to 28 in copper, TiN and AuAl₂, and in an earlier test by 38 in VN."}, "notes": ["The spectrum is that of independent particles, without local fields or spin–orbit coupling. The free electrons' damping isn't calculated, but taken as 0.1 eV. The transitions between bands are smeared by 0.1 eV, and their lifetimes, which would smooth peaks and dips, are left out.", "A reflectance is a flat surface's at normal incidence, and the colour is that of its mirror reflection in daylight. They and ε are means over polarisations. The film is free-standing and has that mean ε, and the sunlight is AM1.5G. The sphere is far smaller than the wavelength, and a value for a range is a mean over photon energy.", "r²SCAN misplaces the f levels of La, so the transitions from or to them are unreliable.", "The lowest plasmon is taken as the first energy at which ε₁ rises through zero with an ε₂ under 2, or under 5 if that zero is sharp. The strongest peak of energy loss can lie far higher. Over 8 eV ε₁ often grazes zero, so the plasmon can be many eV wide, and another zero could have counted. Its energy hasn't been tested against measurement."], "structure": {"cell": {"a": 4.385, "b": 9.638, "c": 13.079}, "sites": [["La", "2a", 0, 0, 0], ["La", "4i", 0, 0, 0.3047], ["Zn", "8l", 0, 0.2756, 0.1386], ["Zn", "8l", 0, 0.3638, 0.3385], ["Al", "2d", 0.5, 0, 0.5], ["Al", "4h", 0, 0.2114, 0.5]], "relaxed_in": "r²SCAN", "starting_structure": "a calculated one from the Alexandria database"}, "values": {"unscreened_plasma_energy_of_free_electrons_eV": 3.39, "least_unscreened_plasma_energy_over_polarisations_eV": 2.75, "polarisation_of_plasmon_and_onset": "along a", "lowest_plasmon_eV": 13.0, "interband_onset_eV": null, "reflectance_percent": {"450 nm": 61, "550 nm": 63, "633 nm": 62, "650 nm": 62}, "permittivity_at_633_nm": {"ε1": -6.3, "ε2": 24}, "interband_ε2": {"0.5 eV": 83, "0.75 eV": 58, "1 eV": 44, "1.25 eV": 39, "1.5 eV": 32, "2 eV": 24, "3 eV": 12, "5 eV": 8.5}, "plasmonic_quality_−ε1/ε2_at_633_nm": 0.26, "colour_CIELAB": {"L*": 83, "a*": -1, "b*": 1, "C*": 2}, "sunlight_absorbed_by_an_opaque_piece_percent": 36, "daylight_through_a_10_nm_film_percent": 19, "width_of_hyperbolic_range_eV": 0.0, "absorption_of_a_small_sphere_in_water_um2_per_um3": {"400 to 700 nm": 15, "700 to 1350 nm": 4.1}, "mean_interband_ε2_from_800_to_2500_nm": 48}, "ground_state": {"method": "r²SCAN", "program": "dft", "energy_above_hull_meV_per_atom": 60, "magnetic_order": "none"}, "notes_on_the_results": {"notes": ["The free electrons' plasma energy is 3.39 eV (3.9 along a, 3.4 along b and 2.7 along c). The plasmon is given for light polarised along a, where the crystal conducts best. That polarisation's ε₁ first rises through zero at 1.53 eV, but with an ε₂ of 27 that is too damped to count as a plasmon. The lowest zero that is sharp, or has little loss, is the plasmon at 13.00 eV.", "For light polarised along a, the ε₂ of the transitions between bands is already over 1 at 0.3 eV, the lowest energy that is looked at, so no onset is given. A clear window, in which it stays under 1 just above the plasmon, is looked for only where the plasmon lies under 5 eV.", "At 633 nm, depending on the polarisation, it reflects 59% along a, 65% along b and 63% along c, a contrast of 5 points by the unrounded values.", "The absorption of a small sphere of it in water has no strong, clear peak between 0.5 and 5 eV, but rises to 62 μm² per μm³ by 5 eV. The sphere's plasmon needs ε₁ near −3.5 and a small ε₂.", "From 0.66 eV to 1.01 eV, ε₁ is negative for one polarisation and positive for another, and that is the widest of several such stretches. But to count as hyperbolic it has to be larger in size than ε₂ in both, and no such range is 0.05 eV wide. Within that stretch it comes nearest at 0.76 eV, where ε is −18 + 55i along a, −17 + 63i along b and 3.7 + 60i along c."]}, "run_times": {"this_property": ["r²SCAN single point with independent-particle optics (14 atoms, 288 k-points, 144-point k-mesh for the optics, 187 bands, k·p interpolation between the k-points): 54 s on 16 vCPUs (AMD EPYC)."]}}